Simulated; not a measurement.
{"formula": "InI", "space_group": "Cmcm", "property": "an insulator's onset of absorption, refractive index and limiting solar efficiency", "method": {"name": "an absorption spectrum, starting from the crystal as relaxed in r²SCAN+rVV10", "program": "dft", "settings": {"gap": "G0W0", "wavelength": 589, "thickness": 500}, "run_in": "r²SCAN+rVV10", "by_quantity": ["optical gap: r²SCAN+rVV10 with independent particles and G₀W₀'s gap, where absorption reaches 1 per μm; by direct transitions alone, 0.19 eV above the indirect gap", "band gap: G₀W₀ from r²SCAN", "birefringence: r²SCAN+rVV10 with independent particles and G₀W₀'s gap, at long wavelengths; in size", "electronic permittivity: r²SCAN+rVV10 with independent particles and G₀W₀'s gap; a mean over directions", "refractive index: r²SCAN+rVV10 with independent particles and G₀W₀'s gap, at long wavelengths; a mean over directions"], "in_general": "Direct transitions are summed as independent particles, usually on r²SCAN's bands, and all are moved by one shift, to the chosen method's least direct gap. Excitons, local fields, phonons and spin–orbit coupling are left out. Abbe numbers are typically a quarter too high, and absorption near the edge is often only half the measured. The DFT code gives the shifted dielectric function and the gap's transitions, from few k-points, since it interpolates by k·p theory. Our own scripts work out the absorption, indices, Kane energy and a film's limiting efficiency under NREL's ASTM G173 spectrum.", "caveats": ["A shift to G₀W₀'s gap, with no excitons to draw the absorption back down, tends to make the index and its dispersion too low, most where the gap is wide."]}, "notes": ["If p, d or f levels of I form a band edge, spin–orbit coupling mixes them, which can shrink the spread between polarisations.", "A shift to G₀W₀'s gap, with no excitons to draw the absorption back down, tends to make the index and its dispersion too low, most where the gap is wide. Our tests of the index and the Abbe number were with HSE06's gap."], "values": {"photon_energy_at_which_absorption_reaches_1_per_μm_in_eV": "2.11 (by direct transitions alone, 0.19 eV above the indirect gap)", "height_of_the_onset_of_absorption_above_the_band_gap_in_eV": 0.19, "Kane_energy_of_the_transition_across_the_least_direct_gap_in_eV": 2.65, "spread_of_the_onset_of_absorption_between_polarisations_in_eV": 0.61, "absorption_coefficient_at_589_nm_in_per_μm": 0.94, "limiting_solar_efficiency_of_a_film_500_nm_thick_in_%": 17.7, "refractive_index_at_589_nm": 3.35, "refractive_index_at_589_nm_if_that_lies_below_the_direct_gap": null, "long-wave_refractive_index_by_independent_particles": 2.85, "electronic_permittivity_by_independent_particles": 8.11, "birefringence_at_589_nm": 0.634, "birefringence_at_589_nm_if_that_lies_below_the_direct_gap": null, "long-wave_birefringence_by_independent_particles": 0.201, "Abbe_number": null, "band_gap_by_G₀W₀_to_which_the_spectrum_is_moved_in_eV": 1.92}, "structure": {"cell": {"a": 4.831, "b": 12.653, "c": 4.711}, "sites": [["In", "4c", 0, 0.0995, 0.25], ["I", "4c", 0, 0.353, 0.25]], "relaxed_in": "r²SCAN+rVV10", "starting_structure": "a measured one from the Crystallography Open Database"}, "notes_on_the_results": {"notes": ["Optical spectrum by independent particles, in the DFT code with r²SCAN+rVV10, without excitons, local fields, phonons or spin–orbit coupling. Every transition is moved up by 0.67 eV, which makes the least direct gap the same as in G₀W₀ from r²SCAN, 2.07 eV. The band gap in G₀W₀ from r²SCAN is 1.92 eV, and without phonons nothing is absorbed between the two.", "The transition across r²SCAN+rVV10's least direct gap, at a point near k = (0, 1, 0.31), is allowed: its Kane energy 2|p|²/m is 2.65 eV, as a mean over polarisations (0.00 along a, 0.00 along b and 8.0 along c).", "Averaged over polarisations, absorption reaches 1 per μm (10⁴ cm⁻¹) at 2.11 eV, which is 0.19 eV above the band gap of 1.92 eV, and 10 per μm at 2.73 eV. At 589 nm (2.10 eV) it is 0.94 per μm.", "Some polarisation reaches 1 per μm at 2.07 eV, and at 2.68 eV all of them do, a spread of 0.61 eV. By axis, it is first reached at 2.62 eV along a, 2.68 eV along b and 2.07 eV along c.", "Up to 9 eV, the mean ε₂ has peaks of 15 at 3.5 eV and 15 at 4.8 eV.", "With the ions held, the mean permittivity is 8.11 in the static limit, for a long-wave index of 2.85 and a birefringence of 0.201. At 589 nm the mean refractive index is 3.35 (3.08 along a, 3.24 along b and 3.71 along c), with a birefringence of 0.634. That photon's energy lies above the direct gap, so the index there is the real part of a complex one, and can change fast with the wavelength. The mean index rises by 0.4904 from 656 to 486 nm, for an Abbe number of 4.8, which doesn't count, since the crystal absorbs at or near those wavelengths.", "Sunlight (AM1.5G) offers 16.6 mA/cm² above the band gap of 1.92 eV, of which a film 500 nm thick on a mirror, with no reflection at its front, absorbs 12.0 by direct transitions. With only the radiative loss of a perfect absorber with that gap, the film's efficiency would be 17.7%."]}, "run_times": {"this_calculation": ["G₀W₀@r²SCAN quasiparticle energies with their ground state, 5 runs (4 atoms): from 16 s (2×2×2 k-mesh, 357 bands, 100 eV screening cutoff) to 6.4 min (2×2×2 k-mesh, 1,409 bands, 260 eV screening cutoff) on 4 vCPUs, summing to 13 min.", "G₀W₀@r²SCAN quasiparticle energies with their ground state (4 atoms, 162 k-points, 357 bands, 100 eV screening cutoff): 14 min on 16 vCPUs (Intel Xeon).", "r²SCAN+rVV10 single point with band energies (4 atoms, 75 k-points, bands at 52 k-points): 6 s on 4 vCPUs (Intel Xeon 6975P-C).", "r²SCAN+rVV10 single point with independent-particle optics, 2 runs (4 atoms, 120 k-points): 10 s (1 k-point for the optics, 8 empty bands) and 99 s (26 empty bands) on 4 vCPUs (Intel Xeon).", "Together these used 4.7 vCPU-hours."]}}